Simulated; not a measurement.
{"series": "Core levels of the products of the adsorption of compounds of Mo on Ir(111), with a quarter layer of O in fcc hollows (2×2)", "what_changes": "the ligands", "about": "These values are gathered from the members' own records, and the series may have further members that aren't given here. A pair of members is compared in the methods that have both. The methods disagree on it if two put it in opposite orders, each by more than any stated margin, and it's otherwise too close to tell if one is within that margin. Signs are counted likewise. A percentage is null where the mean size is within the margin. Agreement between methods doesn't show that they're right.", "quantities": [{"quantity": "Mo 3d5/2 binding energy from the Fermi level, in eV", "methods_and_checks": ["Plane-wave PAW DFT in VASP 6.6.1, as the difference of total energies with and without a core hole, corrected on a surface for the hole's periodic images. Each functional takes the same structure, which r²SCAN+rVV10 in our DFT code relaxed, mostly from a learned potential's proposal. Each element's binding energies are tied to one measured line, so the functionals' agreement on their size shows little, and it's their changes between members that test them. The runs have a frozen core, and on our test molecules r²SCAN's 2p shifts of Al, Si, P and S were on average 6 to 7% larger than all-electron PySCF's, by up to 0.6 eV, and some metals' were off by as large a share or more. A small shift whose initial- and final-state parts nearly cancel can be off by a larger one. A member with unlike atoms of an element gives the sort that its note names. Unless the quantity names an element, that atom can be of another element from one member to the next, as the one that binds comes first. Outside metals each face has its own zero, its vacuum level, so a change of binding energy between faces includes that of their potentials, and spectra wouldn't show it as it stands. Members can differ in their site and coverage, and their own records have the known errors."], "members": [{"member": "MoOCl4", "note": "3d5/2 of Mo in Cl3MoO, bonded to O and 3 Cl, and to O of the surface; its sort is unchecked against measurements", "r²SCAN": 229.95, "RPBE": 229.78, "PBEsol": 229.77}, {"member": "MoCl5", "note": "3d5/2 of Mo in Cl4Mo, bonded to 4 Cl, and to O and 2 Ir of the surface; its sort is unchecked against measurements", "r²SCAN": 229.42, "RPBE": 229.26, "PBEsol": 229.24}, {"member": "Mo(CO)6", "note": "", "r²SCAN": 226.98, "RPBE": 227.04, "PBEsol": 227.02}], "agreement": {"margin": 0.1, "all methods": {"on_each_member's_sign": {"agree": 3, "disagree": 0}, "on_each_pair's_order": {"agree": 3, "disagree": 0}}, "RPBE against r²SCAN": {"on_each_member's_sign": {"agree": 3, "disagree": 0}, "on_each_pair's_order": {"agree": 3, "disagree": 0}, "mean_difference": -0.09, "mean_absolute_difference_as_percent_of_the_mean_size": 0.1, "mean_absolute_difference_in_changes_between_members_as_percent_of_their_mean_size": 7.7}, "PBEsol against r²SCAN": {"on_each_member's_sign": {"agree": 3, "disagree": 0}, "on_each_pair's_order": {"agree": 3, "disagree": 0}, "mean_difference": -0.107, "mean_absolute_difference_as_percent_of_the_mean_size": 0.1, "mean_absolute_difference_in_changes_between_members_as_percent_of_their_mean_size": 7.4}}}, {"quantity": "shift of the named atom's line from the free molecule's, in eV", "methods_and_checks": ["Plane-wave PAW DFT in VASP 6.6.1, as the difference of total energies with and without a core hole, corrected on a surface for the hole's periodic images. Each functional takes the same structure, which r²SCAN+rVV10 in our DFT code relaxed, mostly from a learned potential's proposal. Each element's binding energies are tied to one measured line, so the functionals' agreement on their size shows little, and it's their changes between members that test them. The runs have a frozen core, and on our test molecules r²SCAN's 2p shifts of Al, Si, P and S were on average 6 to 7% larger than all-electron PySCF's, by up to 0.6 eV, and some metals' were off by as large a share or more. A small shift whose initial- and final-state parts nearly cancel can be off by a larger one. A member with unlike atoms of an element gives the sort that its note names. Unless the quantity names an element, that atom can be of another element from one member to the next, as the one that binds comes first. Outside metals each face has its own zero, its vacuum level, so a change of binding energy between faces includes that of their potentials, and spectra wouldn't show it as it stands. Members can differ in their site and coverage, and their own records have the known errors."], "members": [{"member": "MoOCl4", "note": "3d5/2 of Mo in Cl3MoO, bonded to O and 3 Cl, and to O of the surface; counted from free MoOCl4's Mo bonded to O and 4 Cl; its sort is unchecked against measurements", "r²SCAN": -4.41, "RPBE": -4.31, "PBEsol": -4.03}, {"member": "Mo(CO)6", "note": "", "r²SCAN": -2.16, "RPBE": -2.2, "PBEsol": -2.04}], "agreement": {"margin": 0.1, "all methods": {"on_each_member's_sign": {"agree": 2, "disagree": 0}, "on_each_pair's_order": {"agree": 1, "disagree": 0}}, "RPBE against r²SCAN": {"on_each_member's_sign": {"agree": 2, "disagree": 0}, "on_each_pair's_order": {"agree": 1, "disagree": 0}, "mean_difference": 0.03, "mean_absolute_difference_as_percent_of_the_mean_size": 2.1, "mean_absolute_difference_in_changes_between_members_as_percent_of_their_mean_size": 6.2}, "PBEsol against r²SCAN": {"on_each_member's_sign": {"agree": 2, "disagree": 0}, "on_each_pair's_order": {"agree": 1, "disagree": 0}, "mean_difference": 0.25, "mean_absolute_difference_as_percent_of_the_mean_size": 7.6, "mean_absolute_difference_in_changes_between_members_as_percent_of_their_mean_size": 11.6}}}, {"quantity": "Cl 2p3/2 binding energy from the Fermi level, in eV", "methods_and_checks": ["Plane-wave PAW DFT in VASP 6.6.1, as the difference of total energies with and without a core hole, corrected on a surface for the hole's periodic images. Each functional takes the same structure, which r²SCAN+rVV10 in our DFT code relaxed, mostly from a learned potential's proposal. Each element's binding energies are tied to one measured line, so the functionals' agreement on their size shows little, and it's their changes between members that test them. The runs have a frozen core, and on our test molecules r²SCAN's 2p shifts of Al, Si, P and S were on average 6 to 7% larger than all-electron PySCF's, by up to 0.6 eV, and some metals' were off by as large a share or more. A small shift whose initial- and final-state parts nearly cancel can be off by a larger one. A member with unlike atoms of an element gives the sort that its note names. Unless the quantity names an element, that atom can be of another element from one member to the next, as the one that binds comes first. Outside metals each face has its own zero, its vacuum level, so a change of binding energy between faces includes that of their potentials, and spectra wouldn't show it as it stands. Members can differ in their site and coverage, and their own records have the known errors."], "members": [{"member": "MoOCl4", "note": "2p3/2 of Cl, bonded to 3 Ir of the surface; its sort is unchecked against measurements", "r²SCAN": 198.5, "RPBE": 198.61, "PBEsol": 198.67}, {"member": "MoCl5", "note": "2p3/2 of Cl, bonded to Ir of the surface; its sort is unchecked against measurements", "r²SCAN": 196.76, "RPBE": 196.93, "PBEsol": 197.0}], "agreement": {"margin": 0.1, "all methods": {"on_each_member's_sign": {"agree": 2, "disagree": 0}, "on_each_pair's_order": {"agree": 1, "disagree": 0}}, "RPBE against r²SCAN": {"on_each_member's_sign": {"agree": 2, "disagree": 0}, "on_each_pair's_order": {"agree": 1, "disagree": 0}, "mean_difference": 0.14, "mean_absolute_difference_as_percent_of_the_mean_size": 0.1, "mean_absolute_difference_in_changes_between_members_as_percent_of_their_mean_size": 3.4}, "PBEsol against r²SCAN": {"on_each_member's_sign": {"agree": 2, "disagree": 0}, "on_each_pair's_order": {"agree": 1, "disagree": 0}, "mean_difference": 0.205, "mean_absolute_difference_as_percent_of_the_mean_size": 0.1, "mean_absolute_difference_in_changes_between_members_as_percent_of_their_mean_size": 4.0}}}, {"quantity": "O 1s binding energy from the Fermi level, in eV", "methods_and_checks": ["Plane-wave PAW DFT in VASP 6.6.1, as the difference of total energies with and without a core hole, corrected on a surface for the hole's periodic images. Each functional takes the same structure, which r²SCAN+rVV10 in our DFT code relaxed, mostly from a learned potential's proposal. Each element's binding energies are tied to one measured line, so the functionals' agreement on their size shows little, and it's their changes between members that test them. The runs have a frozen core, and on our test molecules r²SCAN's 2p shifts of Al, Si, P and S were on average 6 to 7% larger than all-electron PySCF's, by up to 0.6 eV, and some metals' were off by as large a share or more. A small shift whose initial- and final-state parts nearly cancel can be off by a larger one. A member with unlike atoms of an element gives the sort that its note names. Unless the quantity names an element, that atom can be of another element from one member to the next, as the one that binds comes first. Outside metals each face has its own zero, its vacuum level, so a change of binding energy between faces includes that of their potentials, and spectra wouldn't show it as it stands. Members can differ in their site and coverage, and their own records have the known errors."], "members": [{"member": "MoOCl4", "note": "1s of O in Cl3MoO, bonded to Mo, and to Ir of the surface; its sort is unchecked against measurements", "r²SCAN": 530.32, "RPBE": 530.36, "PBEsol": 530.56}, {"member": "Mo(CO)6", "note": "1s of O in CO, bonded to C; its sort is unchecked against measurements", "r²SCAN": 532.02, "RPBE": 531.97, "PBEsol": 532.06}], "agreement": {"margin": 0.1, "all methods": {"on_each_member's_sign": {"agree": 2, "disagree": 0}, "on_each_pair's_order": {"agree": 1, "disagree": 0}}, "RPBE against r²SCAN": {"on_each_member's_sign": {"agree": 2, "disagree": 0}, "on_each_pair's_order": {"agree": 1, "disagree": 0}, "mean_difference": -0.005, "mean_absolute_difference_as_percent_of_the_mean_size": 0.0, "mean_absolute_difference_in_changes_between_members_as_percent_of_their_mean_size": 5.3}, "PBEsol against r²SCAN": {"on_each_member's_sign": {"agree": 2, "disagree": 0}, "on_each_pair's_order": {"agree": 1, "disagree": 0}, "mean_difference": 0.14, "mean_absolute_difference_as_percent_of_the_mean_size": 0.0, "mean_absolute_difference_in_changes_between_members_as_percent_of_their_mean_size": 11.8}}}, {"quantity": "shift from the substrate's own line, of a surface atom that the species has changed, in eV", "methods_and_checks": ["Plane-wave PAW DFT in VASP 6.6.1, as the difference of total energies with and without a core hole, corrected on a surface for the hole's periodic images. Each functional takes the same structure, which r²SCAN+rVV10 in our DFT code relaxed, mostly from a learned potential's proposal. Each element's binding energies are tied to one measured line, so the functionals' agreement on their size shows little, and it's their changes between members that test them. The runs have a frozen core, and on our test molecules r²SCAN's 2p shifts of Al, Si, P and S were on average 6 to 7% larger than all-electron PySCF's, by up to 0.6 eV, and some metals' were off by as large a share or more. A small shift whose initial- and final-state parts nearly cancel can be off by a larger one. A member with unlike atoms of an element gives the sort that its note names. Unless the quantity names an element, that atom can be of another element from one member to the next, as the one that binds comes first. Outside metals each face has its own zero, its vacuum level, so a change of binding energy between faces includes that of their potentials, and spectra wouldn't show it as it stands. Members can differ in their site and coverage, and their own records have the known errors."], "members": [{"member": "MoOCl4", "note": "4f7/2 of surface Ir bonded to 9 Ir, and to O of the species; its sort is unchecked against measurements", "r²SCAN": -0.21, "RPBE": -0.21, "PBEsol": -0.2}, {"member": "MoCl5", "note": "4f7/2 of surface Ir bonded to 9 Ir, and to Cl and Mo of the species; its sort is unchecked against measurements", "r²SCAN": -0.34, "RPBE": -0.33, "PBEsol": -0.32}, {"member": "Mo(CO)6", "note": "4f7/2 of surface Ir bonded to 9 Ir, and to C of the species; its sort is unchecked against measurements", "r²SCAN": 0.22, "RPBE": 0.18, "PBEsol": 0.16}], "agreement": {"margin": 0.1, "all methods": {"on_each_member's_sign": {"agree": 3, "disagree": 0}, "on_each_pair's_order": {"agree": 3, "disagree": 0}}, "RPBE against r²SCAN": {"on_each_member's_sign": {"agree": 3, "disagree": 0}, "on_each_pair's_order": {"agree": 3, "disagree": 0}, "mean_difference": -0.01, "mean_absolute_difference_as_percent_of_the_mean_size": 6.5, "mean_absolute_difference_in_changes_between_members_as_percent_of_their_mean_size": 8.9}, "PBEsol against r²SCAN": {"on_each_member's_sign": {"agree": 3, "disagree": 0}, "on_each_pair's_order": {"agree": 3, "disagree": 0}, "mean_difference": -0.01, "mean_absolute_difference_as_percent_of_the_mean_size": 11.7, "mean_absolute_difference_in_changes_between_members_as_percent_of_their_mean_size": 14.3}}}]}